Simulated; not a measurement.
{"material": "amorphous SiO₂/largely crystalline HfO₂ with an oxide layer of 50% Ba and 50% La, at 3.6×10¹⁴ cations/cm²", "family": "thinner and thicker dipole layers between amorphous silica and largely crystalline hafnia", "design": {"dopant": "La", "codopant": "Ba", "share": 50, "cations": 4}, "added_cations_1e14_per_cm2": {"Ba": 1.81, "La": 1.81}, "method": "Learned potentials made this structure. NEP89 quenched the two films, and PET-MAD relaxed them, and then, with every mass set to 25 u, melted the middle of the stack at 5000 K, held it at 3200 K for 4.5 ps, cooled it to 1400 K in 9 ps and then to 100 K, and relaxed it. r²SCAN at 500 eV (PAW, Γ point, dipole correction) then relaxed it for up to 12 steps, towards 0.12 eV/Å. Atoms tagged 0 stayed where the potentials put them, and those tagged 2 moved as one body. The undoped stacks' and crystalline oxides' values were calculated beforehand in the DFT code, with the same PAW files. A threshold shift is the vacuum step of a blank, which is the same stack with a layer of HfO₂, less this stack's. The blank's layer has as many cations as this one. What HSE06 adds to the blank is taken from a blank with eight. No cell was tested for whether bonds still join the silica to the hafnia.", "check_against_measurements": "At this dose the method failed its check. With La, Al and Y, mean shifts from the blank were 0.165 V off, where predicting no shift gives 0.166, though the three came out in the measured order. From the stack with no layer, which wasn't the check's zero, they were 0.05 V off. The measured values were interpolated or scaled from other doses, and the other elements and quantities are unchecked at this one. No measured shift was compared for Ba. Measured with La alone, in other stacks: −55 mV for each 10¹⁴/cm² (Suarez-Segovia et al., IEEE Electron Device Letters), and −0.35 V from a cap of unknown dose (Sato et al., VLSI Symposium 2008).", "limits": "There is no silicon channel, gate metal or fixed charge, and the layer was put at the interface by hand. The potentials have no explicit long-range electrostatics. PET-MAD's energies favour large dipoles more than r²SCAN's do, so it probably exaggerates differences between layers. The slab's free faces can set its gap. The melt's height is fixed by an assumed volume for each oxide, which the added thickness mostly repeats.", "note": "This is one small glass. Its step scatters from glass to glass by 0.6 to 1.2 V, depending on the layer, so only the mean of many is a prediction. A state's shares are as the DFT code divides it among the atoms, and another division would give other shares.", "zero_of_the_shifts": "The blank only adds HfO₂ to HfO₂, which should shift nothing, yet its vacuum step lies 0.21 ± 0.05 V from that of the stack with no layer, for an unknown cause. So the zero of these shifts is unsure by about that much, and those from the blank were mostly more negative than the measured ones.", "threshold_shift_of_all_cells_V": {"mean": -0.642, "standard_error": 0.069, "cells": 128, "mean_from_the_stack_with_no_layer": -0.429}, "r2SCAN": {"vacuum_step_hafnia_less_silica_eV": -0.447, "slab_gap_eV": 4.173, "highest_filled_state_shares": {"O": 0.95, "Si": 0.0, "Hf": 0.05, "Ba": 0.0, "La": 0.0}, "lowest_empty_state_shares": {"O": 0.6, "Si": 0.37, "Hf": 0.0, "Ba": 0.0, "La": 0.02}, "threshold_shift_V": -1.149, "largest_force_left_eV_per_angstrom": 0.297, "dopants": {"Ba": {"effective_coordination_number": 7.27, "oxygen_bond_angstrom": 2.788, "share_of_its_oxygens_on_Si": 0.59, "share_of_its_oxygens_on_Hf": 0.59}, "La": {"effective_coordination_number": 4.35, "oxygen_bond_angstrom": 2.35, "share_of_its_oxygens_on_Si": 0.38, "share_of_its_oxygens_on_Hf": 0.62}}, "Si_O_Si_bridges": 44, "oxygens_on_one_Si": 8, "O_O_bonds": 0}, "structure_from_the_learned_potentials": {"cell_angstrom": [10.5, 10.5, 28.0], "elements": "O O Si O O O O O O Si Si O Si Si Si O O O Si O O O Si O O O Si Si O O Si O O O Si O Si O O Si O O O O O Si O Si O Si Si O O Si Si Si O O O O O Si O O O O Si Si O O O O Hf O O Hf Hf O O Hf O O O Hf O O O O O O O O O Hf O O O Hf Hf O O Hf O Hf O O Hf O Hf O Hf O O O Hf O Hf Hf O O O O O Hf Hf O Hf Hf Hf Hf O O O O O O Hf O O O O Hf O O O O O O Ba La La Ba O", "tags": "011110111000001011111011111000010110111000100010011000110110111011010101211221211111222112112222112221111222212121111222221121121111112211222222111111111", "positions_angstrom": [[4.499, 5.243, 8.101], [1.625, 4.774, 12.338], [5.472, 3.271, 13.297], [8.002, 6.757, 16.504], [3.204, 6.591, 13.358], [5.368, 9.921, 7.931], [4.066, 4.037, 13.08], [9.743, 9.177, 12.766], [10.409, 5.512, 10.283], [0.792, 3.009, 8.752], [7.914, 2.068, 6.477], [8.447, 5.785, 8.611], [2.76, 0.124, 5.737], [0.438, 2.083, 5.967], [8.978, 6.28, 10.042], [2.792, 8.955, 5.324], [10.382, 6.649, 12.525], [9.343, 7.838, 10.377], [0.16, 5.172, 11.846], [7.89, 5.878, 11.175], [1.301, 8.472, 11.131], [0.823, 3.657, 5.582], [4.122, 6.996, 12.162], [6.047, 0.941, 9.943], [7.803, 6.374, 13.814], [6.792, 10.336, 12.34], [1.638, 1.711, 11.43], [3.788, 9.513, 8.125], [1.086, 4.467, 8.033], [6.609, 2.054, 5.472], [2.963, 7.455, 6.154], [3.91, 6.334, 10.586], [4.731, 3.863, 5.847], [5.468, 1.999, 12.28], [4.714, 5.25, 9.703], [4.02, 1.155, 5.319], [2.498, 3.884, 13.4], [3.854, 8.627, 11.958], [5.75, 6.817, 12.384], [8.201, 5.135, 7.154], [9.337, 1.757, 5.724], [6.716, 5.608, 6.585], [7.978, 2.022, 11.294], [8.079, 3.522, 7.182], [2.84, 0.066, 7.356], [6.01, 0.874, 8.347], [5.673, 4.251, 10.329], [5.057, 2.26, 6.005], [9.622, 5.495, 6.384], [9.443, 2.599, 11.111], [6.605, 1.152, 11.458], [3.342, 8.028, 7.632], [1.396, 0.926, 5.277], [5.08, 5.308, 6.572], [2.682, 9.303, 11.063], [6.986, 5.755, 12.504], [7.493, 1.018, 7.668], [2.418, 0.306, 11.613], [5.538, 2.64, 14.787], [1.676, 6.366, 6.171], [0.035, 1.469, 11.605], [7.67, 5.618, 15.35], [9.854, 2.961, 9.568], [4.261, 6.503, 5.774], [3.335, 9.538, 9.641], [9.697, 3.879, 12.114], [0.707, 5.04, 6.521], [10.296, 8.15, 11.705], [0.707, 1.94, 7.549], [1.836, 2.53, 9.994], [5.08, 1.998, 7.618], [0.409, 4.942, 17.045], [9.126, 4.75, 21.184], [3.676, 2.416, 16.756], [5.658, 9.03, 15.319], [3.874, 2.163, 22.29], [7.374, 2.164, 22.292], [8.254, 1.729, 16.61], [5.623, 6.112, 22.665], [2.087, 9.275, 17.179], [2.122, 10.285, 18.998], [5.833, 7.322, 18.311], [8.992, 7.395, 18.792], [9.178, 8.881, 17.44], [0.37, 8.886, 20.908], [9.127, 3.308, 22.714], [3.874, 8.885, 20.905], [2.126, 2.407, 18.767], [9.181, 10.224, 19.069], [3.878, 6.164, 20.706], [9.186, 2.284, 18.872], [3.468, 7.828, 17.531], [7.368, 8.884, 20.907], [9.119, 9.998, 21.191], [7.372, 6.166, 20.706], [9.12, 0.864, 22.664], [2.137, 5.278, 18.974], [0.229, 6.194, 18.607], [5.622, 10.002, 21.194], [7.379, 3.635, 20.898], [2.123, 3.305, 22.708], [0.387, 1.235, 18.64], [3.87, 10.364, 16.997], [5.453, 3.618, 16.595], [9.19, 4.896, 19.003], [0.374, 6.166, 20.705], [5.627, 4.752, 21.183], [5.623, 0.867, 22.671], [0.371, 7.409, 22.294], [0.243, 10.32, 17.171], [3.873, 7.41, 22.294], [5.476, 10.269, 19.04], [9.118, 8.554, 22.719], [5.592, 4.978, 19.126], [9.174, 3.506, 17.09], [3.867, 4.913, 17.027], [7.395, 6.0, 18.512], [0.372, 2.162, 22.288], [2.122, 6.11, 22.661], [3.876, 3.634, 20.896], [2.122, 0.863, 22.661], [0.37, 0.915, 20.705], [0.652, 7.763, 17.37], [7.515, 1.051, 18.417], [7.369, 7.409, 22.295], [2.122, 2.361, 12.858], [2.113, 3.688, 17.102], [2.122, 9.997, 21.189], [5.424, 9.01, 17.295], [4.044, 6.172, 18.578], [1.828, 9.662, 15.208], [7.292, 4.233, 17.465], [9.182, 9.25, 15.416], [6.688, 4.242, 12.898], [3.88, 0.915, 20.707], [2.122, 8.553, 22.717], [3.944, 1.236, 18.509], [6.12, 5.189, 15.441], [7.37, 0.915, 20.708], [0.374, 3.635, 20.894], [5.619, 8.556, 22.723], [2.126, 4.749, 21.183], [9.123, 6.112, 22.663], [5.625, 3.31, 22.709], [8.82, 4.482, 15.316], [2.064, 4.063, 14.927], [0.482, 2.354, 16.75], [7.335, 9.742, 17.389], [1.21, 6.699, 14.857], [7.472, 8.818, 13.894], [10.451, 0.501, 14.951], [4.095, 0.268, 14.243], [5.77, 2.166, 18.159]]}, "structure_after_r2SCAN": {"cell_angstrom": [10.5, 10.5, 28.0], "elements": "O O Si O O O O O O Si Si O Si Si Si O O O Si O O O Si O O O Si Si O O Si O O O Si O Si O O Si O O O O O Si O Si O Si Si O O Si Si Si O O O O O Si O O O O Si Si O O O O Hf O O Hf Hf O O Hf O O O Hf O O O O O O O O O Hf O O O Hf Hf O O Hf O Hf O O Hf O Hf O Hf O O O Hf O Hf Hf O O O O O Hf Hf O Hf Hf Hf Hf O O O O O O Hf O O O O Hf O O O O O O Ba La La Ba O", "tags": "011110111000001011111011111000010110111000100010011000110110111011010101211221211111222112112222112221111222212121111222221121121111112211222222111111111", "positions_angstrom": [[4.499, 5.243, 8.101], [1.684, 4.804, 11.924], [5.739, 3.547, 13.107], [8.26, 7.142, 16.22], [3.085, 6.352, 13.108], [5.368, 9.921, 7.931], [4.388, 4.37, 12.853], [9.746, 9.383, 12.48], [10.423, 5.678, 10.09], [0.792, 3.009, 8.752], [7.914, 2.068, 6.477], [8.447, 5.785, 8.611], [2.76, 0.124, 5.737], [0.438, 2.083, 5.967], [9.016, 6.486, 9.909], [2.792, 8.955, 5.324], [10.503, 6.858, 12.278], [9.46, 8.041, 10.086], [0.23, 5.358, 11.63], [7.882, 6.311, 11.037], [1.332, 8.715, 10.922], [0.823, 3.657, 5.582], [4.113, 7.023, 12.075], [6.134, 1.013, 9.924], [7.965, 6.726, 13.603], [6.72, 10.455, 12.313], [1.87, 1.983, 11.471], [3.788, 9.513, 8.125], [1.086, 4.467, 8.033], [6.609, 2.054, 5.472], [2.963, 7.455, 6.154], [3.98, 6.413, 10.503], [4.731, 3.863, 5.847], [5.662, 2.256, 12.132], [4.821, 5.321, 9.67], [4.02, 1.155, 5.319], [2.789, 4.463, 13.145], [3.725, 8.633, 12.047], [5.712, 6.941, 12.385], [8.201, 5.135, 7.154], [9.337, 1.757, 5.724], [6.716, 5.608, 6.585], [8.177, 1.994, 11.37], [8.079, 3.522, 7.182], [2.84, 0.066, 7.356], [6.01, 0.874, 8.347], [5.902, 4.428, 10.251], [5.057, 2.26, 6.005], [9.622, 5.495, 6.384], [9.562, 2.749, 11.182], [6.72, 1.263, 11.413], [3.342, 8.028, 7.632], [1.396, 0.926, 5.277], [5.08, 5.308, 6.572], [2.732, 9.47, 11.066], [7.073, 6.045, 12.388], [7.493, 1.018, 7.668], [2.526, 0.484, 11.63], [5.836, 2.95, 14.604], [1.676, 6.366, 6.171], [0.265, 1.817, 11.828], [7.916, 5.957, 15.124], [9.901, 2.964, 9.601], [4.261, 6.503, 5.774], [3.491, 9.618, 9.679], [9.668, 4.164, 11.995], [0.707, 5.04, 6.521], [10.338, 8.354, 11.454], [0.707, 1.94, 7.549], [1.915, 2.581, 9.921], [5.08, 1.998, 7.618], [0.675, 5.325, 16.781], [9.427, 5.148, 20.895], [3.957, 2.798, 16.49], [5.794, 9.284, 15.128], [4.175, 2.561, 22.0], [7.675, 2.562, 22.002], [8.554, 2.097, 16.308], [5.924, 6.51, 22.376], [2.378, 9.651, 16.908], [2.425, 10.688, 18.724], [6.129, 7.686, 18.059], [9.283, 7.765, 18.518], [9.487, 9.27, 17.216], [0.671, 9.284, 20.619], [9.428, 3.706, 22.424], [4.175, 9.284, 20.616], [2.407, 2.809, 18.476], [9.45, 10.618, 18.79], [4.179, 6.562, 20.417], [9.471, 2.668, 18.568], [3.76, 8.229, 17.338], [7.67, 9.282, 20.618], [9.42, 10.396, 20.902], [7.673, 6.564, 20.417], [9.421, 1.262, 22.375], [2.426, 5.668, 18.699], [0.524, 6.566, 18.35], [5.923, 10.4, 20.905], [7.68, 4.033, 20.609], [2.424, 3.703, 22.418], [0.7, 1.64, 18.369], [4.142, 10.756, 16.74], [5.722, 3.994, 16.365], [9.483, 5.275, 18.725], [0.676, 6.564, 20.416], [5.928, 5.15, 20.894], [5.924, 1.265, 22.381], [0.672, 7.807, 22.005], [0.554, 10.703, 16.933], [4.174, 7.808, 22.005], [5.8, 10.674, 18.759], [9.419, 8.952, 22.43], [5.885, 5.332, 18.817], [9.477, 3.876, 16.812], [4.139, 5.303, 16.74], [7.685, 6.374, 18.24], [0.674, 2.56, 21.999], [2.423, 6.508, 22.372], [4.178, 4.032, 20.607], [2.424, 1.261, 22.372], [0.671, 1.313, 20.416], [0.946, 8.141, 17.129], [7.803, 1.415, 18.112], [7.67, 7.808, 22.006], [2.555, 2.72, 12.733], [2.402, 4.085, 16.77], [2.423, 10.395, 20.9], [5.679, 9.374, 17.083], [4.33, 6.541, 18.301], [2.099, 9.998, 14.949], [7.608, 4.624, 17.156], [9.591, 9.52, 15.188], [6.982, 4.49, 12.73], [4.181, 1.313, 20.418], [2.423, 8.951, 22.428], [4.22, 1.631, 18.239], [6.365, 5.536, 15.194], [7.671, 1.314, 20.419], [0.676, 4.033, 20.605], [5.92, 8.954, 22.434], [2.427, 5.147, 20.894], [9.424, 6.51, 22.374], [5.926, 3.708, 22.42], [9.14, 4.906, 15.036], [2.26, 4.466, 14.676], [0.768, 2.726, 16.448], [7.627, 10.104, 17.04], [1.017, 7.005, 14.702], [7.698, 9.119, 13.894], [10.752, 0.879, 14.691], [4.345, 0.629, 14.032], [6.068, 2.546, 17.891]]}, "run_times": ["melt and quench of 2 cells with the learned potential PET-MAD, 64 runs (153 atoms): 1,863 to 4,908 s each on 4 vCPUs (AMD EPYC, Intel Xeon).", "r²SCAN relaxation, 128 runs (153 atoms): 119 to 816 s each on 16 vCPUs (AMD EPYC, Intel Xeon).", "HSE06 single point, 4 runs (153 atoms): 329 to 444 s each on 16 vCPUs (AMD EPYC)."]}